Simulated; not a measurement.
{"material": "amorphous Si₉₃O₇ at 2.329 g/cm³", "nominal_atomic_percent": {"O": 7.0, "Si": 93.0}, "how_its_cells_were_made": "Learned potentials (NEPs) cooled 6 melts of about 100 atoms (starting temperature 2000 to 2200 K) at 3.4 to 60 K/ps, at the stated density. Of several coolings of each, the amorphous one of lowest energy was annealed by the learned potential PET-MAD. The amorphous ones were 6 from NEP89. VASP, in r²SCAN+rVV10 without spin, then relaxed each glass's atoms at 0 K. Springs hindered gas molecules from forming while it was hot. The density is an input. So fast a quench leaves far more dangling bonds than a real film has, and the composition may really crystallise or unmix.", "cell": "Number 3 of 6. One cell's values scatter about the glass's.", "atoms_in_the_cell": {"O": 7, "Si": 93}, "structure": {"method": "A learned potential's quench, last relaxed in r²SCAN+rVV10 by our DFT code.", "cubic_cell_side_angstrom": 12.476, "positions_angstrom": {"O": [[11.46, 0.34, 9.89], [7.97, 10.5, 11.89], [10.75, 0.87, 7.47], [9.86, 9.96, 1.1], [9.17, 11.5, 9.7], [8.19, 11.88, 1.64], [10.0, 12.14, 12.07]], "Si": [[11.21, 3.14, 2.99], [3.38, 3.51, 7.35], [0.61, 3.83, 1.88], [6.18, 9.61, 5.34], [12.41, 6.81, 10.52], [9.15, 2.43, 10.66], [4.92, 8.82, 0.79], [0.51, 6.17, 1.85], [7.59, 7.86, 2.56], [5.17, 4.86, 6.67], [7.36, 4.29, 3.27], [5.73, 9.32, 3.02], [1.86, 9.95, 2.93], [0.87, 6.51, 4.17], [0.67, 4.4, 5.22], [7.65, 7.35, 8.18], [11.08, 9.07, 0.44], [1.5, 6.97, 12.35], [9.61, 5.6, 0.03], [4.44, 6.17, 10.39], [4.32, 10.33, 6.57], [4.53, 6.99, 6.22], [10.2, 3.81, 9.14], [7.49, 6.61, 0.51], [8.46, 0.9, 5.09], [4.18, 4.14, 1.09], [7.78, 10.83, 10.29], [2.91, 0.08, 1.08], [11.71, 0.81, 2.57], [3.0, 1.37, 6.42], [7.28, 2.33, 6.48], [1.9, 3.16, 3.68], [3.91, 4.26, 3.49], [1.94, 10.26, 6.63], [6.14, 1.24, 12.18], [3.76, 7.49, 8.47], [8.01, 2.06, 3.11], [9.87, 7.68, 8.88], [9.96, 0.21, 10.52], [4.41, 2.62, 9.17], [7.15, 3.24, 11.67], [12.25, 12.39, 4.62], [3.57, 8.28, 2.64], [9.76, 5.28, 5.91], [2.86, 1.75, 10.67], [9.8, 1.81, 1.76], [0.46, 10.1, 4.81], [6.67, 11.88, 5.14], [8.63, 4.0, 7.42], [4.95, 0.08, 6.58], [2.16, 12.08, 9.88], [11.66, 8.11, 4.93], [3.17, 11.9, 3.24], [6.89, 0.45, 1.76], [4.0, 1.92, 0.24], [6.88, 7.53, 5.97], [6.53, 4.57, 1.07], [1.9, 0.97, 4.43], [6.88, 5.14, 8.3], [11.04, 3.45, 5.23], [0.11, 2.57, 12.46], [8.24, 6.23, 4.36], [6.04, 1.26, 8.22], [5.75, 4.26, 10.09], [12.07, 0.94, 8.46], [10.3, 5.84, 10.29], [4.78, 9.53, 8.71], [5.81, 3.63, 4.86], [10.29, 3.21, 0.03], [0.02, 3.25, 8.85], [10.67, 1.17, 5.85], [3.8, 10.65, 12.38], [1.97, 9.25, 11.98], [6.18, 0.01, 10.18], [9.01, 11.16, 0.46], [1.38, 3.52, 10.79], [0.53, 6.64, 8.2], [5.49, 11.65, 3.11], [1.7, 8.62, 8.26], [10.87, 6.94, 1.45], [11.29, 8.93, 10.48], [0.52, 10.32, 0.95], [1.32, 4.58, 7.43], [0.93, 9.96, 10.05], [6.76, 8.88, 9.61], [1.6, 12.41, 7.67], [11.06, 6.99, 6.96], [0.59, 0.28, 0.75], [5.96, 7.63, 11.49], [4.25, 11.19, 10.19], [9.82, 7.71, 3.38], [2.86, 5.21, 11.8], [3.3, 6.55, 4.2]]}}, "density": {"method": "It's an input.", "g_per_cm3": 2.33}, "pressure": {"method": "The static pressure at that density, in r²SCAN+rVV10 by our DFT code.", "known_error": "It was within 1.5 GPa of VASP's in 19 films. It depends on the quench, and isn't a prediction of a deposited film's stress.", "gpa": 1.7}, "thermal_conductivity": {"method": "Calculated by the harmonic theory of Allen and Feldman, in r²SCAN+rVV10 without spin, by our plane-wave PAW DFT code. That relaxed the cell's atoms again at its volume, to 0.003 eV/Å, and found its force constants by perturbation theory, at 500 eV and the k-point (¼, ¼, ¼). They were interpolated to 4×4×4 wavevectors. The long-ranged forces of the Born charges are left out in this cell, where the filled and empty levels at that k-point, which may be a defect's, lie within 0.5 eV, and the levels there are smeared by 0.05 eV. A mode's diffusivity sums its couplings to the others by the heat flux, and we gave that sum's delta function a Gaussian's standard deviation of 1.1 meV, which is four spacings of the lower half of the modes. The modes have Bose–Einstein statistics, and the structure is frozen at every temperature. Anharmonicity, the long free paths of sound waves, any electrons' heat and a film's interfaces are left out.", "known_error": "It failed its check, and can read far too low. For 17 films of silicon nitride, silicon and carbon at room temperature, it gave a median 0.7 of the measured value, and 0.4 to 1.0 for eight in ten. It told them apart no better than one constant does. Hydrogenated silicon came out at a third of the measured value, and a bulk diamond-like carbon at under a tenth. Three carbon films read 0.8 to 1.5 at room temperature, and 0.4 to 0.9 at 100 K.", "cautions": ["Some of these results are doubtful; see the notes after them."], "at_300_k_w_per_m_k": 0.77, "along_x_y_and_z_at_300_k_w_per_m_k": [0.76, 0.757, 0.795], "by_temperature_w_per_m_k": {"100 K": 0.462, "150 K": 0.607, "200 K": 0.69, "250 K": 0.74, "300 K": 0.77, "400 K": 0.804, "500 K": 0.821, "600 K": 0.831}, "notes_on_the_results": {"cautions": ["In this cell, halving or doubling the Gaussian changes the value at 300 K by 12%.", "In this cell, halving or doubling the Gaussian changes the value at 100 K by 18%."]}}, "run_times": ["r²SCAN+rVV10 relaxation, perturbation theory and Allen–Feldman sums in our DFT code (100 atoms): 1,667 s on 16 vCPUs (AMD EPYC)."]}